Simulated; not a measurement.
{"formula": "NdSF", "space_group": "P4/nmm", "property": "point defect", "of": {"defect": "Gd on Nd's site"}, "method": {"name": "HSE06 supercell at one k-point, with the atoms held where r²SCAN left them after a search in PBEsol, and corrected for its size, with the 4f electrons of Gd held in the core, as many as Gd³⁺ has", "program": "VASP 6.6.1, with our DFT code for the band gap and the permittivities, and pydefect 0.10.1 for the correction", "known_error": "This sort of defect wasn't checked systematically, but donors' levels deeper than 0.1 eV were 0.3 eV from measured ones on average, and anion vacancies' 0.5 eV; any level at which the 4f shell of Gd gains or loses an electron is missing, and so is any charge that needs one; it binds localised holes less deeply than our study in r²SCAN, by up to 2 eV in the widest gaps."}, "notes": ["Charges from +2 to −2 were calculated, in a supercell of 48 atoms whose images lie 10.5 Å apart. There, at one mean-value k-point, away from Γ, VASP relaxed 15 defect structures with PBEsol, and then, with r²SCAN, the best at each charge that the defect held. A relaxation stops, often at its first step in the second functional, once it is predicted to gain under 4 meV more in the first or 8 meV in the second, and that gain is counted. One that runs out of steps may have up to 50 meV left. The size correction (after Kumagai and Oba) uses a static permittivity of 13.6 to 15.6 by axis.", "The 4f electrons of Gd are held in the core, so any band edge, level or trapping that they would bring is left out.", "An electron that might trap itself beside it wasn't sought. Only the nearest neighbours are listed, so longer bonds may be left out.", "The remaining notes are on the crystal's structure and ground state.", "Nd is calculated as trivalent, with its 4f electrons held in the core, so their moment and levels are left out. Its PAW file is pslibrary's, regenerated with an added f projector that was set by agreement with VASP.", "The gap in r²SCAN is typically 20 to 30% too narrow, by our tests."], "structure": {"origin_choice": 2, "cell": {"a": 3.946, "c": 6.935}, "sites": [["Nd", "2c", 0.25, 0.25, 0.2281], ["S", "2c", 0.25, 0.25, 0.6487], ["F", "2a", 0.75, 0.25, 0]], "relaxed_in": "r²SCAN", "starting_structure": "a measured one from the Crystallography Open Database"}, "values": {"host_band_gap_eV": 2.16, "stable_charges": [0], "transition_levels": []}, "ground_state": {"method": "r²SCAN", "program": "our DFT code", "energy_above_hull_meV_per_atom": 0, "magnetic_order_without_4f_moments": "none"}, "notes_on_the_results": {"notes": ["VASP then ran HSE06 on two of the defect's structures and on the perfect cell, with the atoms held. Those are the states that were stable in r²SCAN or might become so, and the hybrid hasn't tested any other charge. The valence-band top is the perfect cell's highest level, moved by r²SCAN's step from its k-point to the true top, and the gap of 2.2 eV is HSE06's by our DFT code. The 4f electrons of Nd are held in the core, so any band edge, level or trapping that they would bring is left out.", "The defect is neutral at every Fermi level, with no level found in the gap. No positive state was found to be stable in the gap (though the crossing (+1/0) lies only 0.19 eV inside the valence band). No negative state was found to be stable in the gap.", "Counting from the valence-band top, the study from r²SCAN's energies, in the same gap, has (+1/0) at 0.06 eV. That study's energy at a charge of +1 isn't plain r²SCAN's, whose self-interaction tends to spread a carrier. The trapped hole's energy is taken from its orbital, as calculated in the same structure without that carrier.", "At a charge of 0, it has 4 F at 2.48 Å and 5 S at 2.88 Å, where Nd had 4 F at 2.53 Å and 5 S at 2.92 Å."]}, "run_times": {"this_property": ["Our DFT code, r²SCAN single point (6 atoms, 96 k-points): 5 s on 4 vCPUs (Intel Xeon).", "Our DFT code, HSE06 single point with band energies (6 atoms, 108 k-points, bands at 2 k-points): 45 s on 16 vCPUs (Intel Xeon).", "Our DFT code, r²SCAN single point with band energies (6 atoms, 216 k-points, bands at 4 k-points): 6 s on 4 vCPUs (Intel Xeon).", "Our DFT code, r²SCAN DFPT Γ-point phonons, permittivity and Born charges with their ground state (6 atoms, 128 k-points, 128-point k-mesh for the field's response in a reduced basis, 1,008-point k-mesh for the sum of the electric susceptibility): 4.0 min on 4 vCPUs (Intel Xeon).", "pydefect, finite-size charge corrections, 18 runs: 1 to 3 s each on 4 vCPUs (AMD EPYC), summing to 39 s.", "Its runs, timed or not, include those on the perfect crystal, and the semilocal search for the defect's structures."]}}